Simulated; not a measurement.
{"formula": "Zn4P6N12S", "space_group": "I-43m", "property": "surface energy and band edges", "of": {"face": "(1 1 0)", "termination": "half a plane of P, with 2 N at 0.29 Å beneath it as cut"}, "method": {"name": "r²SCAN on a slab, with HSE06 for the band edges that are marked so", "program": "dft", "known_error": "In our tests on ten faces, ionisation energies were on average 0.4 eV off in HSE06 and 0.8 in r²SCAN, and up to 1.1 and 1.7 too low (MgO), and seven faces' affinities 0.3 and 0.4 eV off on average, and up to 0.9 and 1.2; the surface energy is untested."}, "notes": ["The band edges are the crystal's own, and leave out the face's states in the gap.", "The cut leaves half of one plane on each side, and a face that ends in a whole plane can have very different values.", "The cut breaks 8.5 P–N (1.63 Å) and 8.5 Zn–N (2.02 Å) bonds per nm², for the two new faces together.", "The slab is bare and stoichiometric. A learned potential (PET-OMat) chose its cut and starting positions, from which r²SCAN relaxed it, with its middle held. A reconstruction may have been missed.", "The remaining notes are on the crystal's structure and ground state.", "The gap in r²SCAN is typically 20 to 30% too narrow, by our tests."], "caution": "Some of these results are doubtful; see the notes after them.", "structure": {"cell": {"a": 8.176}, "sites": [["Zn", "8c", 0.1658, 0.1658, 0.1658], ["P", "12d", 0.25, 0.5, 0], ["N", "24g", 0.1401, 0.1401, 0.41], ["S", "2a", 0, 0, 0]], "relaxed_in": "r²SCAN", "starting_structure": "a calculated one from the Materials Project", "slab": {"atoms": 138, "thickness_A": 17.3, "surface_cell": {"a": 7.08, "b": 13.56, "gamma": 100.0}}}, "values": {"surface_energy_J_per_m2": 2.92, "ionisation_energy_eV": 7.26, "electron_affinity_eV": 2.47, "ionisation_energy_hse06_eV": 7.85, "electron_affinity_hse06_eV": 2.02, "gap_at_face_eV": 1.53, "filled_surface_states_above_valence_top_eV": 1.22, "empty_surface_states_below_conduction_bottom_eV": 2.05, "tensile_surface_stress_averaged_over_directions_N_per_m": 4.3, "outer_atoms_move_out_from_slab_middle_A": {"P": 0.09}}, "ground_state": {"method": "r²SCAN", "program": "dft", "energy_above_hull_meV_per_atom": 0, "magnetic_order": "none"}, "notes_on_the_results": {"notes": ["Relaxing forms new N–N bonds of 1.75 Å.", "The face's states suggest that broken P–N bonds are left dangling, and a face that rebonds can have a far lower energy and other band edges.", "Another cut of this face, which the learned potential puts about as low or lower, wasn't calculated to the end or failed a check."]}, "run_times": {"this_property": ["The learned potential PET-OMat, first guess at the structure, which DFT may not use (23 atoms): 8 s on 4 vCPUs (AMD EPYC).", "The learned potential PET-OMat, screening and relaxations of candidate slabs, 5 runs: from 2.1 min (at most 128 atoms, 1 face) to 8.9 min (at most 128 atoms, 6 faces) on 16 vCPUs (AMD EPYC), summing to 25 min.", "r²SCAN single point, 16 runs: from 14 s (69 atoms, 9 k-points, cell with vacuum) to 8.8 min (138 atoms, 40 k-points, cell with vacuum) on 16 vCPUs, summing to 32 min.", "r²SCAN single point, 5 runs: from 14 s (23 atoms, 54 k-points) to 72 s (46 atoms, 30 k-points) on 4 vCPUs (Intel Xeon), summing to 3.2 min.", "r²SCAN relaxation in a fixed cell, 7 runs (cell with vacuum): from 15 s (69 atoms, 4 k-points, 7 steps) to 5.5 min (138 atoms, 24 k-points, 9 steps) on 16 vCPUs, summing to 16 min.", "r²SCAN single point with band energies, 2 runs (cell with vacuum): 1.9 min (115 atoms, 9 k-points, bands at 16 k-points) and 3.1 min (138 atoms, 6 k-points, bands at 17 k-points) on 16 vCPUs (Intel Xeon).", "r²SCAN single point with band energies (23 atoms, 3×3×3 k-mesh, bands at 1 k-point): 6 s on 4 vCPUs (AMD EPYC).", "HSE06 single point with band energies (23 atoms, 3×3×3 k-mesh, bands at 4 k-points): 27 s on 16 vCPUs (Intel Xeon).", "HSE06 single point, 3 runs (cell with vacuum): from 58 s (92 atoms, 2 k-points) to 3.9 min (92 atoms, 6 k-points) on 16 vCPUs, summing to 6.2 min.", "Together these used 23 vCPU-hours.", "These runs were for 5 cuts of its faces together."]}}